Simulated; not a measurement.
{"formula": "Na3AmF8", "space_group": "I4/mmm", "property": "refractive index and optical absorption", "method": {"name": "r²SCAN by independent particles, moved to HSE06's gap, without excitons, local fields, phonons or spin–orbit coupling", "program": "our DFT code", "known_error": "We have no test on magnets, and in our tests on 54 other crystals with direct gaps over 1.2 eV, it missed the refractive index measured below the gap by 3% on average."}, "notes": ["Spin–orbit coupling, which is left out, splits a partly filled f shell, and may change the gap and this spectrum markedly.", "The onsets share the error of HSE06's gap. We have no test on such magnets, and in our tests on four magnetic dioxides of actinides HSE06 missed the measured gap by 0.3 eV on average.", "Coordinates of k are in the reciprocal axes of the conventional cell.", "The remaining notes are on the crystal's structure and ground state.", "Nearly all the compounds of Am from which the hull is built are copies of like elements' compounds, so a missing competing phase is likelier than usual.", "A partly filled 5f shell has several states in r²SCAN, and a calculation can end in one that is up to 0.1 eV per atom above the lowest, with another gap and another ranking of the magnetic orders. In our tests against measurement, r²SCAN bound trivalent americium too weakly, by about 0.8 eV for each Am atom, and tetravalent by 0.4. So it can make americium divalent where it really isn't.", "r²SCAN puts the filled 5f levels of americium too high and the empty ones too low, so the real gap may be much wider than r²SCAN's, as it was by 1.5 to 2 eV in our tests of three dioxides.", "r²SCAN can choose the wrong magnetic order, or give one to a crystal that really has none."], "caution": "Some of these results are doubtful; see the notes after them.", "values": {"refractive_index_at_long_wavelengths": 1.64, "electronic_permittivity": 2.7, "refractive_index_at_589_nm": 1.71, "birefringence_at_long_wavelengths": 0.01, "birefringence_at_589_nm": 0.02, "abbe_number": null, "onset_of_direct_absorption_at_1_per_μm_eV": 3.08, "onset_above_band_gap_eV": 0.87, "onset_of_direct_absorption_at_10_per_μm_eV": 3.39, "direct_absorption_at_589_nm_per_μm": 0, "efficiency_of_an_ideal_solar_cell_0.5_μm_thick_by_direct_absorption_percent": 6.0}, "structure": {"cell": {"a": 5.397, "c": 10.652}, "sites": [["Na", "2a", 0, 0, 0], ["Na", "4d", 0, 0.5, 0.25], ["Am", "2b", 0, 0, 0.5], ["F", "16m", 0.2336, 0.2336, 0.3831]], "relaxed_in": "r²SCAN", "starting_structure": "a calculated one, made by putting other elements into a structure from the Materials Project or the Crystallography Open Database, with its cell estimated from like compounds, by learned potentials and a fit to DFT's volumes"}, "ground_state": {"method": "r²SCAN", "program": "our DFT code", "energy_above_hull_meV_per_atom": 0, "magnetic_order": "ferromagnetic", "kind_of_order_is_decided_in_this_method": false}, "repeats": [{"of": "an absorption spectrum", "report": ["Where the record gives no value, any figure that this repeat has for it isn't a value either.", "Optical spectrum by independent particles, in VASP with r²SCAN, on the structure that r²SCAN relaxed in our DFT code, without excitons, local fields, phonons or spin–orbit coupling. It takes from our DFT code what the highest bands add to ε₁. VASP's own direct gap at our DFT code's k-point is 0.78 eV, against 0.78 in our DFT code. VASP's spectrum is moved to the first run's gaps in HSE06, which weren't repeated here.", "It gives: Kane energy of the transition across the least direct gap, 0.00 eV; photon energy at which absorption reaches 1 per μm, 3.08 eV; height of the onset of absorption above the band gap, 0.88 eV; absorption coefficient at 589 nm, 0.00 per μm; refractive index at 589 nm, 1.70; birefringence at 589 nm, 0.021; electronic permittivity by independent particles, 2.69; long-wave birefringence by independent particles, 0.011; limiting solar efficiency of a film 500 nm thick, 5.9%.", "The order of its spins splits polarisations that the printed crystal makes alike, so we don't rely on its spread of the onsets."]}], "notes_on_the_results": {"notes": ["Every transition is moved up by 1.45 eV, which makes the least direct gap 2.24 eV, as in HSE06. The band gap in HSE06 is 2.21 eV, and without phonons nothing is absorbed between the two.", "The transition across r²SCAN's least direct gap, at the zone-boundary point k = (0.5, 0, 0.5), is forbidden or nearly so: its Kane energy 2|p|²/m is under 0.01 eV. No transition at that point up to 3.0 eV higher has a mean Kane energy of 1 eV.", "Direct absorption that is under 1 per μm, but can still matter in a thick piece, begins at the least direct gap of 2.24 eV.", "Some polarisation reaches 1 per μm at 2.68 eV, but from 2.77 to 3.04 eV none does, and only at 3.11 eV do they all. By axis, it is first reached at 3.09 eV across c and 2.68 eV along c. In between, the strongest absorption falls back to 0.00 per μm, at 2.93 eV.", "Up to 9 eV, the mean ε₂, smoothed by 0.1 eV, has peaks of 1.4 at 3.9 eV, 2.4 at 5.7 eV, 2.1 at 6.8 eV and 1.3 at 8.1 eV.", "The mean index rises by 0.0631 from 656 to 486 nm, for an Abbe number of 11.2, which doesn't count, since the crystal absorbs at or near those wavelengths.", "Sunlight (AM1.5G) offers 10.5 mA/cm² above the band gap of 2.21 eV, of which a film 500 nm thick on a mirror, with no reflection at its front, absorbs 3.5. With only the radiative loss of a perfect absorber with that gap, a film's efficiency would be 6.0%. That is as uncertain as the absorption near the edge.", "The shift exceeds the gap that it corrects, so the strength of the absorption near the edge is uncertain. Where that absorption is strong, the index is uncertain too, even at long wavelengths. In a magnet one shift for all transitions is crude, and those within an ion's own shell, which colour many such crystals, are missing. Its magnetic order, with its orbitals, has less symmetry than the given structure, and so adds to any difference between polarisations. Domains, or warmth, would average that part out. With Am, spin–orbit coupling could lower the edge by anything from almost nothing to about 1.2 eV, and no value from this spectrum is corrected for that. If p, d or f levels of Am form a band edge, spin–orbit coupling mixes them, which can brighten a weak or forbidden transition, though not one that parity forbids, and can shrink the spread between polarisations. r²SCAN misplaces the f levels of Am, so the transitions from or to them are unreliable.", "The order of its spins splits polarisations that the given structure makes alike, so the spread of the onsets is unsure, and the birefringence may owe something to that order.", "A weaker band lies below the main absorption, and the onset at 1 per μm may be either's.", "The remaining notes are on the crystal's structure and ground state.", "The ground state's moments on americium are the spins alone, without the orbital moments that spin–orbit coupling brings. The real moments on americium, and their order, may be quite different, or they may vanish.", "The magnetic order is undecided, since the lowest states are too close to rank with confidence.", "A distortion to a lower symmetry strains the crystal by up to 0.8%, which is averaged out in the structure that is given."]}, "run_times": {"this_property": ["Our DFT code, HSE06 single point with band energies, 2 runs (12 atoms, 48 k-points, bands at 2 k-points, spin-polarised): 11 to 14 min each on 16 vCPUs.", "Our DFT code, PBEsol+U single point, 2 runs (12 atoms, 16 k-points, spin-polarised): 6 to 9 s each on 4 vCPUs (Intel Xeon).", "Our DFT code, PBEsol+U search for the lowest filling of the orbitals (12 atoms, 16 k-points, spin-polarised, light settings): 51 s on 4 vCPUs (Intel Xeon).", "Our DFT code, r²SCAN single point with independent-particle optics, 2 runs (12 atoms, 245 k-points, spin-polarised): 2.3 min (1 k-point for the optics, 28 empty bands) and 17 min (47 empty bands, k·p interpolation between the k-points) on 4 vCPUs (Intel Xeon).", "Together these used 8.2 vCPU-hours."]}}